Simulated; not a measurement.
{"formula": "BaYCuSe3", "space_group": "Cmcm", "property": "point defect", "of": {"defect": "Y vacancy"}, "method": {"name": "r²SCAN+rVV10 supercell at one k-point, searched from several starting structures in PBEsol, corrected for its size, and set against HSE06's band edges", "program": "VASP 6.6.1, with our DFT code for the band edges and the permittivity, and pydefect 0.10.1 for the correction"}, "notes": ["Charges from +1 to −3 were calculated, in a supercell of 60 atoms whose images lie 10.6 Å apart. There, at one mean-value k-point, away from Γ, VASP relaxed 30 defect structures with PBEsol, and then, with r²SCAN+rVV10, the best at each charge that the defect held. A relaxation stops, often at its first step in the second functional, once it is predicted to gain under 4 meV more in the first or 8 meV in the second, and that gain is counted. One that runs out of steps may have up to 50 meV left. The size correction (after Kumagai and Oba) uses a static permittivity of 12.4 to 15.9 by axis.", "At a charge of −1 or above, the vacancy's holes can bond the anions around it in many ways. So further starting structures brought those anions together, or moved one towards the empty site. The most promising new structures, if any, were also relaxed in r²SCAN+rVV10, and count where it finds them clearly lower. A still lower one isn't ruled out.", "The remaining notes are on the crystal's structure and ground state.", "r²SCAN+rVV10 puts Cu's and Ag's filled d levels too high, so such a compound's gap is typically 0.6 to 1.1 eV too narrow, and can close."], "structure": {"cell": {"a": 4.148, "b": 13.908, "c": 10.591}, "sites": [["Ba", "4c", 0, 0.2538, 0.25], ["Y", "4a", 0, 0, 0], ["Cu", "4c", 0, 0.533, 0.25], ["Se", "4c", 0, 0.9321, 0.25], ["Se", "8f", 0, 0.3648, 0.5616]], "relaxed_in": "r²SCAN+rVV10", "starting_structure": "a calculated one from the Materials Project"}, "values": {"host_band_gap_eV": 1.78, "stable_charges": null, "transition_levels": [{"charges": "-2/-3", "above_valence_band_eV": null, "below_conduction_band_eV": null}], "formation_energy_with_fermi_level_at_valence_band_top_eV": {"+1": 2.5, "-2": null, "-3": 4.07}, "formation_energy_with_fermi_level_in_mid_gap_eV": null, "growth_for_these_energies": {"favours_the_defect": "most", "chemical_potentials_from_elements_at_0_K_eV": {"Y": -5.79}, "in_equilibrium_with": ["solid BaSe₃ from the Materials Project", "solid CuSe from our own calculations", "solid BaCuSe₂ (structure by analogy)"]}, "opposite_growth": {"chemical_potentials_from_elements_at_0_K_eV": {"Y": -3.88}, "in_equilibrium_with": ["elemental Cu", "solid BaY₂Se₄ from the Materials Project", "solid BaSe from the Materials Project"], "adds_to_formation_energy_eV": 1.91}}, "ground_state": {"method": "r²SCAN+rVV10", "program": "our DFT code", "energy_above_hull_meV_per_atom": 0, "magnetic_order": "none"}, "notes_on_the_results": {"notes": ["Aligned by the mean electrostatic potential, HSE06's valence-band top lies 0.50 eV below r²SCAN+rVV10's, and its conduction-band bottom 0.09 eV above r²SCAN+rVV10's, whose gap is 1.19 eV with the supercell's settings. Unless it is said below, a deep level stays put while those edges move, so its depth changes by that edge's shift.", "The level (−2/−3) isn't settled: at a charge of −2, the search for a trapped hole found only one that has at most a quarter of its orbital on any one atom, and whose depth this method can't give. At a charge of −1 the hole has a wide orbital made of the band's own states, so that hole's energy is counted from the valence-band top, and moves with it from r²SCAN to HSE06. It isn't clear whether one of its orbitals shifts with a band edge from r²SCAN to HSE06, which leaves its acceptor level unsettled.", "At a charge of −3, its 6 nearest Se (at first 2.81 to 2.87 Å away) move by up to 0.2 Å outwards and 0.1 Å inwards, and its 4 nearest Cu (at first 3.39 Å away) move by under 0.05 Å on average. At a charge of −1, with two unpaired electrons, its 6 nearest Se (at first 2.81 to 2.87 Å away) move by up to 0.1 Å outwards and 0.2 Å inwards, and its 4 nearest Cu (at first 3.39 Å away) move about 0.05 Å inwards. At a charge of 0, with one unpaired electron and 53% of the atoms' spin on three Cu and two Se, its 6 nearest Se (at first 2.81 to 2.87 Å away) move by up to 0.1 Å outwards and 0.6 Å inwards, and its 4 nearest Cu (at first 3.39 Å away) move by under 0.05 Å on average, and two Se have formed a bond of 2.52 Å. At a charge of +1, one Se atom nearby moves 2.3 Å, into the empty site, and then has 1 Cu at 2.52 Å and 4 Se at 2.56 to 3.05 Å.", "This method gives each carrier all of its band edge's move from r²SCAN to HSE06, or none of it, though a carrier may really take a part. Carriers that several atoms near the defect share are given none, which may leave the calculated state too low at a charge of 0 and −1. So the energy at a charge of 0 or −1 turns on that, and isn't settled. That leaves the list of stable charges and the levels (+1/0), (0/−1) and (−1/−3) unsettled.", "These further numbers aren't settled. A state at a charge of −2 isn't counted, since a carrier might trap itself more deeply. The formation energy in mid-gap is then 1.25 eV, under the conditions of growth that favour the defect most. At a charge of −2 the search for a trapped hole found one that is bound, but only 12% of it lies on its leading atom.", "A separate search, for the crystal's doping limits, found this defect lower at a charge of −2. So which charges are stable isn't settled, nor is any level or energy that this undercuts. Whether a charge more positive than −2 is stable isn't known, since that turns on an energy that this method can't give.", "These numbers aren't settled, and are only for information. The charges that came out stable are +1, 0, −1 and −3. In mid-gap the formation energy came out at 1.40 eV.", "With the Fermi level near enough to the conduction-band bottom its energy is below zero, so it would form until it had pushed the Fermi level back.", "The size correction reaches 1.5 eV, so the energy at a charge of −3 is less sure. No charge more positive than +1 was calculated, though one was stable low in the gap for most such vacancies that we took further, so a level may be missing. Each charge's spin was chosen at a k-point that splits degenerate levels, and in PBEsol unless another came close there, so a higher one may be the true one. At a charge of +1 it has in effect become Se on Y's site beside a vacancy of Se. No barrier to that change was calculated, so a plain vacancy may persist, with other levels. Only the nearest neighbours are listed, so longer bonds may be left out.", "Separate calculations, on this crystal or similar ones, suggest that, at a charge of −1 or −2, the vacancy may have a lower structure than this search found, in which an atom of another element has left its own site for the empty one. So the values that this is estimated to change most aren't given, and others may be off by some tenths of an eV. The other values and notes are for the structures that were found, which may persist behind a barrier that wasn't calculated."], "on_the_method": {"known_error": "This sort of defect wasn't checked systematically, but donors' levels deeper than 0.1 eV were 0.4 eV from measured ones on average, and anion vacancies' 0.6 eV; formation energies were 0.5 eV off for Schottky and Frenkel pairs, nearly all in halides, and a like calculation of neutral oxygen vacancies was 0.8 eV off."}}, "run_times": {"this_property": ["Our DFT code, r²SCAN single point, 2 runs (12 atoms): 16 s (144 k-points) and 19 s (48 k-points) on 4 vCPUs (AMD EPYC).", "Our DFT code, r²SCAN single point with band energies, 2 runs (12 atoms, 48 k-points): 17 s (bands at 8 k-points) and 29 s (bands at 52 k-points) on 4 vCPUs (AMD EPYC).", "Our DFT code, HSE06 single point with band energies (12 atoms, 81 k-points, bands at 2 k-points): 4.0 min on 16 vCPUs (AMD EPYC).", "Our DFT code, r²SCAN single point with band energies (12 atoms, 96 k-points, bands at 4 k-points): 18 s on 4 vCPUs (AMD EPYC).", "Our DFT code, r²SCAN DFPT Γ-point phonons, permittivity and Born charges with their ground state (12 atoms, 96 k-points, further k-points of its own for the field's response): 79 s on 16 vCPUs (AMD EPYC).", "pydefect, finite-size charge corrections, 43 runs: 2 to 6 s each on 4 vCPUs, summing to 2.0 min.", "Its runs, timed or not, include those on the perfect crystal, and any on an element, but not those behind its hull of competing phases."]}}